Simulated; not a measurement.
{"subject": "InAlP₂ with Sn on 12.5% of the In sites (1.4×10²¹ cm⁻³)", "series": ["Dopants on 12.5% of the In sites of InAlP₂ (1.4×10²¹ cm⁻³)", "Sn on In in InAlP₂"], "host": {"name": "InAlP₂", "space_group": "P-4m2", "conventional_vectors_ang": {"a": [0.0, -4.016, 0.0], "b": [4.016, 0.0, 0.0], "c": [0.0, 0.0, 5.694]}, "about": "Its lattice was relaxed beforehand in our DFT code, with r²SCAN. It's an ordered model of an alloy whose real crystals are usually disordered.", "conduction_edge_at": "M", "valence_edge_at": "Γ"}, "cell": {"about": "One neutral dopant in a periodic cell with the undoped lattice, so the dopants form an ordered array, all of them substitutional, with no pairs, clusters or compensating defects. It doesn't show whether so much can be dissolved, or how much of it would be active in a real sample. In particular, one neutral dopant can't form a negative DX centre by taking another's electron.", "formula": "In7Al8P16Sn", "nearest_dopants_apart_ang": 9.8, "vectors_ang": [[0.0, 8.033, 5.694], [8.033, 0.0, -5.694], [0.0, 8.033, -5.694]]}, "structure": {"method": "r²SCAN in VASP 6.6.1 (our patched build), on a k-mesh of 3×3×3, through Γ, with our own optimiser. PBEsol first relaxed 6 starts with no symmetry in a cell of 64 atoms: the dopant on its site, with its neighbours moved out or in, with a bond broken in either of two ways, and shaken. r²SCAN then relaxed the lowest few there, each with the symmetry that it nearly had, and the best once more with no symmetry and a bond stretched. The lowest, and up to three others that might be lower at this concentration, were then relaxed in this cell. A form with less symmetry is taken only if it's lower by about 0.03 eV. In r²SCAN, a dopant whose valence differs from the replaced atom's began with a moment, and unless one is given lost it, or was lower without it. A hybrid's own relaxation, which wasn't run, might trap a carrier that this leaves free.", "site": "In site, beside 4 P", "point_group": "-42m", "keeps_the_site's_symmetry": true, "dopant's_move_ang": 0.0, "bonds_ang": ["P 2.579", "P 2.579", "P 2.579", "P 2.579"], "the_replaced_atom's_bonds_ang": ["P 2.538", "P 2.538", "P 2.538", "P 2.538"], "atoms_near_the_dopant_ang": ["Sn 0.000 0.000 0.000", "P 0.000 2.035 1.585", "P -2.035 0.000 -1.585", "P 2.035 0.000 -1.585", "P 0.000 -2.035 1.585", "In 0.000 4.021 -0.014", "In 4.021 0.000 0.014", "In 0.000 -4.021 -0.014", "In -4.021 0.000 0.014", "Al 2.023 2.007 2.860", "Al -2.007 -2.023 -2.860", "Al 2.007 -2.023 -2.860", "Al -2.007 2.023 -2.860", "Al 2.007 2.023 -2.860", "Al -2.023 -2.007 2.860", "Al 2.023 -2.007 2.860", "Al -2.023 2.007 2.860"]}, "lattice_strain": {"method": "r²SCAN in VASP 6.6.1 (our patched build): the doped cell's stress, less the undoped cell's and corrected for the plane waves' cutoff and the forces left on its atoms, over the host's stiffness. This is the strain that would free the cell, to first order, averaged over the dopant's orientations. It includes the free carriers' own effect. The bands below are at the undoped lattice, and the gap's further change is the undoped host's under this strain, in r²SCAN.", "known_error": "Against measured lattices, for 17 dopants in Si, Ge, diamond, GaAs, GaSb and two oxides, the median error in the strain over the dopants' density was 0.25 Å³, or 9%, with every sign right, which passed our check. In those oxides, Nb's in SrTiO₃ was 1% too large, and Sn's in In₂O₃ 37% too small. It has no layered host. ", "mean_linear_strain_percent": 0.11, "by_axis_percent": {"across c": -0.131, "along c": 0.591}, "linear_strain_over_the_dopants'_density_ang3": 0.81, "gap's_further_change_eV": -0.019}, "bands": {"method": "Each method is a self-consistent run in VASP 6.6.1 (our patched build) on the structure above, with a Gaussian smearing of 0.08 eV and no spin–orbit coupling. Our own script unfolds its orbitals by projecting them on the host's Bloch states. A doped cell's band edge is where most of the weight of the host's edge state has gone, so the dopant's own states may lie in the gap beyond it. Where the dopant splits degenerate states, an edge or valley is the mean of those that fold onto one k-point of the cell. Changes are from the same cell with no dopant, and an edge's own shift is against the mean potential at the cores of the host's atoms beyond the dopant's neighbours. A share on an atom is that of the weight within all the atoms' spheres. Carriers count as free where over half of their orbital (or 35%, if that gives a whole number of them) lies on the host's few states nearest the edge, or nearly all on its nearest dozen, and the edge itself holds some. Two filled orbitals that share one such state evenly count as one. The plane waves reach 330 eV, with the PAW files Al_GW, In_d_GW, P_GW and Sn_d. The undoped host's Fermi surface for that many carriers comes from fine k-meshes of its primitive cell, in the same method, at 0 K, and gives the rigid bands' values. The unfolded band's shift and slope at 4 pairs of k-points then give the values with the dopant, and those with the same carriers in a uniform background in its place. Those points lie away from the array's Bragg planes, on HSE06's surface for the nearest of 0.5, 1, 2 or 3 carriers in the cell. An ordered array also slows an orbital just by mixing in the host's states that it folds nearby, as a random alloy wouldn't. So the slope is divided by that which the same mixture of up to 14 of the nearest would have in the rigid bands. The Fermi level and the edges keep the array's repulsion between those states, except among nearly level ones, whose mean is taken. The optical mass is ne²/ε₀ωp², with ωp unscreened, so a measured plasma edge lies lower by about √ε∞. It has no enhancement by phonons. None of these functionals has the carriers' dynamical screening, which narrows a real doped crystal's gap, and only the hybrid has part of their exchange. Levels are from the doped cell's valence edge, and their ranges are over the k-points that were run. The dopant's own are the states with over a quarter of their weight on it, within the energies that were looked at. For these levels, an edge that isn't well defined is taken as the undoped cell's, aligned by the potential at the cores, or, in a cell with no free carriers or partly filled band, as its lowest empty level, if that is higher.", "known_error": "The masses missed our check against measured plasma energies: for 10 pairs of host and dopant, HSE06's median error was 32%, and the meta-GGAs' 19 to 34%. In HSE06, Mo in In₂O₃ got no mass, and counts as a miss. P in Ge was within 1%, Sn in In₂O₃ about 10% too light, C in GaAs 45% too heavy, and Nb in SrTiO₃ 65% too light. Two labs' masses for Al in ZnO themselves differ by a factor of 1.8. The rise of the absorption edge, or of the Fermi level over the valence edge, missed our check: for 10 donors in oxides and GaN, HSE06's was always above the measured one, by a median of 0.24 eV, or 82%, and the meta-GGAs' by 0.23 to 0.29 eV. It had the right order in 39 of the 41 pairs of one lab's samples that differ by over 0.05 eV. The gap's narrowing by carriers missed our check: for Si in β-Ga₂O₃ and Zn in GaAs, HSE06 gave only about 12% of that inferred from measurements, and the meta-GGAs about 5%. Which of a dopant's carriers are bound, and its own levels, weren't checked against measurements, and one dopant in a cell can't be a mixture of charge states. Mo on 6.25% of In₂O₃'s In sites has no free electrons here in HSE06, though measured Mo-doped films have 2 to 5×10²⁰ cm⁻³. In our tests on F in ZnO and Al in Si, a cutoff of 620 eV with finer grids moved the meta-GGAs' change of gap, Fermi level and mass by at most 1%. For Al in 54 atoms of Si, a finer k-mesh moved HSE06's by 3%, 1% and under 1%. The array's shape matters. For 147 dopants in two shapes of cell, scaled to one concentration, r²SCAN's change of gap differed by a median of 0.012 eV (28% of it), and for one in ten by over 0.04 eV, or more than its own size. Between two shapes of cell, for 120 donors and acceptors in r²SCAN, the dopant's effect on the Fermi level differed by a median of 0.006 eV (2% of its depth), and for one in ten by over 0.04 eV (9%). Its effect on the mass differed by under 4% of the mass for nine in ten.", "HSE06, a screened hybrid": {"k_mesh": "2×2×2, shifted off Γ", "spin": "It was started with a moment, and the array's moments are all parallel. An edge's level is the two spins' mean.", "outcome": "Each dopant gives 1 free electron to the host's conduction band, or 1.4×10²¹ cm⁻³.", "moment_bohr_magnetons": {"in_the_dopant's_sphere": 0.15, "in_its_neighbours'": 0.24}, "undoped_gap_eV": 2.266, "gap_change_eV": -0.055, "conduction_edge": {"shift_eV": -0.11, "weight_kept_percent": 99, "on_the_dopant_percent": 9.6, "minority_spin_over_majority_eV": 0.063}, "valence_edge": {"shift_eV": -0.054, "weight_kept_percent": 99, "on_the_dopant_percent": 1.3, "minority_spin_over_majority_eV": 0.026}, "next_valleys": [{"band": "conduction", "at": "0.21 of the way from Γ to Z", "from_the_edge_when_undoped_eV": 0.135, "change_eV": -0.027}, {"band": "conduction", "at": "R", "from_the_edge_when_undoped_eV": 0.323, "change_eV": null}], "free_electrons": {"undoped_in_a_uniform_background": {"gap_change_eV": -0.07, "fermi_level_above_the_conduction_edge_eV": 0.437, "optical_mass_in_electron_masses": 0.428, "unscreened_plasma_energy_eV": 2.09}, "undoped_with_rigid_bands": {"fermi_level_above_the_conduction_edge_eV": 0.415, "optical_mass_in_electron_masses": 0.436, "optical_mass_by_axis": {"across c": 0.485, "along c": 0.362}, "unscreened_plasma_energy_eV": 2.08, "states_at_the_fermi_level_per_eV_cm3": 6.9e+21}}, "dopant's_own_levels": [{"shell": "s", "lies": "in the gap", "spin": "majority", "mean_eV": 2.16, "range_eV": [2.06, 2.23], "filled_percent": 99, "on_the_dopant_percent": 29}], "energies_looked_at_eV": [-0.9, 4.4], "notes": ["We couldn't follow the unfolded band at the sampled k-points, where the dopant mixes strongly with it or another band crosses it, so it's given no Fermi level or mass."]}, "r²SCAN, a meta-GGA": {"k_mesh": "6×6×6, shifted off Γ", "spin": "It was started with a moment, and the array's moments are all parallel. An edge's level is the two spins' mean.", "outcome": "Each dopant gives 1 free electron to the host's conduction band, or 1.4×10²¹ cm⁻³.", "moment_bohr_magnetons": {"in_the_dopant's_sphere": 0.01, "in_its_neighbours'": 0.03}, "undoped_gap_eV": 1.919, "gap_change_eV": -0.054, "conduction_edge": {"shift_eV": -0.117, "weight_kept_percent": 99, "on_the_dopant_percent": 10.0, "minority_spin_over_majority_eV": 0.005}, "valence_edge": {"shift_eV": -0.063, "weight_kept_percent": 98, "on_the_dopant_percent": 1.1, "minority_spin_over_majority_eV": 0.003}, "next_valleys": [{"band": "conduction", "at": "0.21 of the way from Γ to Z", "from_the_edge_when_undoped_eV": 0.133, "change_eV": -0.015}, {"band": "conduction", "at": "R", "from_the_edge_when_undoped_eV": 0.264, "change_eV": null}], "free_electrons": {"undoped_in_a_uniform_background": {"gap_change_eV": -0.021, "fermi_level_above_the_conduction_edge_eV": 0.383, "optical_mass_in_electron_masses": 0.443, "unscreened_plasma_energy_eV": 2.06}, "undoped_with_rigid_bands": {"fermi_level_above_the_conduction_edge_eV": 0.377, "optical_mass_in_electron_masses": 0.443, "optical_mass_by_axis": {"across c": 0.495, "along c": 0.366}, "unscreened_plasma_energy_eV": 2.06, "states_at_the_fermi_level_per_eV_cm3": 7.2e+21}, "rigid_bands'_change_with_spin_orbit_coupling": {"fermi_level's_depth_eV": 0.023, "optical_mass_percent": 1}}, "notes": ["We couldn't follow the unfolded band at the sampled k-points, where the dopant mixes strongly with it or another band crosses it, so it's given no Fermi level or mass."]}, "TASK, a meta-GGA made for band gaps": {"k_mesh": "6×6×6, shifted off Γ", "spin": "It was started with a moment, and the array's moments are all parallel. An edge's level is the two spins' mean.", "outcome": "The dopant mixes so strongly with the host's conduction band that its electrons are neither clearly free nor clearly bound, so they are given no number, Fermi level or mass.", "moment_bohr_magnetons": {"cell": 0.7, "in_the_dopant's_sphere": 0.12, "in_its_neighbours'": 0.21}, "undoped_gap_eV": 2.309, "conduction_edge": {"note": "It isn't well defined, since the dopant spreads its weight over levels that lie well apart.", "split_in_the_majority_spin_between": [{"shift_eV": -0.546, "weight_percent": 69}, {"shift_eV": 0.317, "weight_percent": 24}]}, "valence_edge": {"shift_eV": -0.055, "weight_kept_percent": 99, "on_the_dopant_percent": 1.2, "minority_spin_over_majority_eV": 0.025}, "next_valleys": [{"band": "conduction", "at": "0.21 of the way from Γ to Z", "from_the_edge_when_undoped_eV": 0.373, "change_eV": null}, {"band": "conduction", "at": "R", "from_the_edge_when_undoped_eV": 0.367, "change_eV": null}], "impurity_bands_in_the_gap": [{"spin": "majority", "mean_eV": 2.25, "range_eV": [1.82, 2.43], "filled_percent": 85, "on_the_dopant_percent": 28, "on_its_neighbours_percent": 44, "can_hold_electrons": 1}], "energies_looked_at_eV": [-1.2, 4.5], "notes": ["This method puts another state lowest at the conduction edge's k-point than the others do, so its edge and its change of gap are that state's."]}, "LAK, a meta-GGA made for gaps and bonding": {"k_mesh": "6×6×6, shifted off Γ", "spin": "It was started with a moment, and the array's moments are all parallel. An edge's level is the two spins' mean.", "outcome": "The dopant mixes so strongly with the host's conduction band that its electrons are neither clearly free nor clearly bound, so they are given no number, Fermi level or mass.", "moment_bohr_magnetons": {"cell": 0.81, "in_the_dopant's_sphere": 0.13, "in_its_neighbours'": 0.22}, "undoped_gap_eV": 2.322, "gap_change_eV": -0.051, "conduction_edge": {"shift_eV": -0.106, "weight_kept_percent": 98, "on_the_dopant_percent": 11.0, "minority_spin_over_majority_eV": 0.047}, "valence_edge": {"shift_eV": -0.056, "weight_kept_percent": 98, "on_the_dopant_percent": 1.2, "minority_spin_over_majority_eV": 0.023}, "next_valleys": [{"band": "conduction", "at": "0.21 of the way from Γ to Z", "from_the_edge_when_undoped_eV": 0.137, "change_eV": -0.007}, {"band": "conduction", "at": "R", "from_the_edge_when_undoped_eV": 0.324, "change_eV": null}], "dopant's_own_levels": [{"shell": "s", "lies": "in the gap", "spin": "majority", "mean_eV": 2.24, "range_eV": [1.96, 2.41], "filled_percent": 86, "on_the_dopant_percent": 29}], "energies_looked_at_eV": [-1.2, 4.2]}}, "run_times": ["PBEsol relaxation of a doped cell in VASP, 6 runs (64 atoms): 256 to 403 s each on 8 vCPUs (AMD EPYC, Intel Xeon).", "r²SCAN relaxation of a doped cell in VASP, 2 runs (64 atoms): 562 to 4,060 s each on 32 vCPUs (AMD EPYC, Intel Xeon).", "r²SCAN relaxation of a doped cell in VASP (32 atoms): 300 s on 16 vCPUs (Intel Xeon).", "r²SCAN stress of the doped cell in VASP (32 atoms): 3,069 s on 16 vCPUs (Intel Xeon).", "r²SCAN stress of the undoped cell in VASP (32 atoms): 727 s on 16 vCPUs (Intel Xeon).", "r²SCAN bands of the doped cell in VASP (32 atoms): 930 s on 32 vCPUs (Intel Xeon).", "r²SCAN bands of the undoped cell in VASP (32 atoms): 463 s on 16 vCPUs (AMD EPYC).", "r²SCAN bands of the undoped cell with carriers in a uniform background in VASP (32 atoms): 638 s on 16 vCPUs (Intel Xeon).", "TASK bands of the doped cell in VASP (32 atoms): 785 s on 32 vCPUs (AMD EPYC).", "TASK bands of the undoped cell in VASP (32 atoms): 834 s on 16 vCPUs (Intel Xeon).", "TASK bands of the undoped cell with carriers in a uniform background in VASP (32 atoms): 419 s on 16 vCPUs (AMD EPYC).", "LAK bands of the doped cell in VASP (32 atoms): 683 s on 32 vCPUs (AMD EPYC).", "LAK bands of the undoped cell in VASP (32 atoms): 888 s on 16 vCPUs (Intel Xeon).", "LAK bands of the undoped cell with carriers in a uniform background in VASP (32 atoms): 705 s on 16 vCPUs (Intel Xeon).", "HSE06 bands of the doped cell in VASP (32 atoms): 2,010 s on 32 vCPUs (AMD EPYC).", "HSE06 bands of the undoped cell in VASP (32 atoms): 987 s on 32 vCPUs (AMD EPYC).", "HSE06 bands of the undoped cell with carriers in a uniform background in VASP (32 atoms): 1,443 s on 32 vCPUs (AMD EPYC)."]}